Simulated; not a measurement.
{"formula": "C4H5LiO6", "space_group": "P2_1", "property": "Seebeck coefficient against doping and temperature", "of": {"carriers": "holes"}, "method": {"name": "Boltzmann equation at a constant relaxation time, on HSE06's bands with spin–orbit coupling, as our own script fitted them to its levels and r²SCAN's", "program": "The DFT code and BoltzTraP2 26.3.1", "known_error": "In our only tests with gaps over 1 eV in r²SCAN, on three oxides and TiCoSb, whose gaps reach 2.2 eV, it fell short of all 14 measured coefficients, typically by a third. Our checks add no k-points between the lines that a note describes, so a value can occasionally be off by several times what they show, above all where many bands cross near an edge, as in a supercell."}, "notes": ["Each mass is that of one parabolic band with as many holes and the same conductivity or Seebeck coefficient.", "While one sign of carrier conducts, the coefficient depends on how the relaxation time changes with energy, and not on its length. The second set of values has scattering in proportion to the density of states, which in doped crystals missed measurements by more, nearly always falling short, and sometimes had the wrong sign.", "Doping only moves the Fermi level in the static crystal's bands, which is crude at 10²¹ per cm³. Phonon drag and polarons are left out, and whether the crystal can be so doped or so heated isn't calculated.", "The remaining notes are on the crystal's structure and ground state.", "The gap in r²SCAN+rVV10 is typically 20 to 30% too narrow, by our tests."], "caution": "Some of these results are doubtful; see the notes after them.", "structure": {"cell": {"a": 5.027, "b": 8.22, "c": 7.407, "beta": 107.7}, "sites": [["Li", "2a", 0.0507, 0, 0.1601], ["H", "2a", 0.0974, 0.2969, 0.1384], ["H", "2a", 0.1414, 0.1765, 0.8701], ["H", "2a", 0.339, 0.7375, 0.6961], ["H", "2a", 0.3904, 0.3762, 0.6383], ["H", "2a", 0.4231, 0.031, 0.7412], ["C", "2a", 0.0151, 0.3651, 0.4764], ["C", "2a", 0.1737, 0.8143, 0.7177], ["C", "2a", 0.3021, 0.9704, 0.8224], ["C", "2a", 0.4992, 0.9221, 0.0161], ["O", "2a", 0.037, 0.7264, 0.8263], ["O", "2a", 0.0756, 0.065, 0.8373], ["O", "2a", 0.0852, 0.9346, 0.414], ["O", "2a", 0.2705, 0.3585, 0.9807], ["O", "2a", 0.2801, 0.3319, 0.5095], ["O", "2a", 0.4227, 0.9458, 0.1601]], "relaxed_in": "r²SCAN+rVV10", "starting_structure": "a measured one from the Crystallography Open Database"}, "values": {"net_doping_per_cm3": [1e+18, 1e+19, 1e+20, 1e+21], "seebeck_coefficient_microvolt_per_K": {"300 K": [793, 594, 396, 199], "600 K": [824, 626, 427, 225], "900 K": [834, 636, 437, 235]}, "seebeck_coefficient_with_scattering_by_density_of_states_microvolt_per_K": {"300 K": [761, 563, 367, 187], "600 K": [830, 632, 433, 236], "900 K": [848, 650, 451, 250]}, "seebeck_coefficient_by_axis_microvolt_per_K": {"best conducting": {"300 K": [799, 600, 402, 203], "600 K": [824, 625, 426, 224], "900 K": [830, 632, 433, 230]}, "second": {"300 K": [766, 568, 371, 189], "600 K": [848, 650, 452, 256], "900 K": [868, 669, 471, 271]}, "third": {"300 K": [719, 521, 322, 127], "600 K": [793, 594, 396, 202], "900 K": [862, 663, 466, 274]}}, "conductivity_over_relaxation_time_1e18_per_ohm_m_s": {"300 K": [0.005, 0.05, 0.5, 4.8], "600 K": [0.0039, 0.039, 0.38, 3.7], "900 K": [0.0031, 0.031, 0.31, 2.9]}, "conductivity_over_relaxation_time_by_axis_1e18_per_ohm_m_s": {"best conducting": {"300 K": [0.013, 0.13, 1.3, 13], "600 K": [0.01, 0.1, 1.0, 10], "900 K": [0.0082, 0.082, 0.82, 7.8]}, "second": {"300 K": [0.00095, 0.0095, 0.093, 0.79], "600 K": [0.00074, 0.0074, 0.074, 0.72], "900 K": [0.00068, 0.0068, 0.068, 0.67]}, "third": {"300 K": [0.00075, 0.0075, 0.073, 0.55], "600 K": [0.00037, 0.0037, 0.036, 0.32], "900 K": [0.00029, 0.0029, 0.028, 0.27]}}, "fermi_level_below_the_valence_band_top_eV": {"300 K": [-0.18, -0.12, -0.06, 0.01], "600 K": [-0.4, -0.29, -0.17, -0.04], "900 K": [-0.64, -0.46, -0.28, -0.1]}, "conductivity_mass_in_electron_masses": {"300 K": [5.6, 5.6, 5.7, 5.9], "600 K": [7.3, 7.3, 7.3, 7.6], "900 K": [9.2, 9.2, 9.2, 9.7]}, "seebeck_mass_in_electron_masses": {"300 K": [10, 10, 10, 9.5], "600 K": [6.5, 6.5, 6.4, 5.9], "900 K": [4.7, 4.7, 4.6, 4.3]}, "highest_power_factor_over_relaxation_time_1e10_W_per_m_K2_s": {"300 K": 19, "600 K": 19, "900 K": 16}, "doping_at_that_power_factor_per_cm3": {"300 K": 1e+21, "600 K": 1e+21, "900 K": 1e+21}, "seebeck_coefficient_at_that_power_factor_microvolt_per_K": {"300 K": 199, "600 K": 225, "900 K": 235}, "gap_of_these_bands_eV": 6.33}, "ground_state": {"method": "r²SCAN+rVV10", "program": "dft", "energy_above_hull_meV_per_atom": 132, "magnetic_order": "none"}, "notes_on_the_results": {"notes": ["The holes are so heavy that they may hop rather than move in bands, which the calculation assumes.", "The bands are r²SCAN's, corrected by a fit to HSE06's own levels at 38 k-points. Near the edges the fit misses a point that is left out of it by about 3 meV, on average.", "The bands have a gap of 6.33 eV, against a gap of 5.03 eV in r²SCAN with spin–orbit coupling.", "Within 0.3 eV of their top, the valence bands have maxima at the zone-boundary point k = (0, 0, 0.5) (one valley), at the zone-boundary point k = (0, 0.5, 0.5) (one valley, 0.04 eV lower) and at Γ (one valley, 0.28 eV lower). Here k is in the reciprocal axes of the conventional cell. Valleys with a barrier of under 15 meV between them count as one. Where two bands cross, the interpolation can make the crossing look like a valley.", "The sums count the calculated bands' states within 1.2 eV of the band edges, with BoltzTraP2's limit on the Fermi function's argument (fd._FD_XMAX) set to 60. For the second set, our script finds the mean squared velocity at each energy in bins of 0.005 meV, on up to eight randomly shifted k-meshes.", "BoltzTraP2 interpolated the bands from 441 k-points that symmetry leaves distinct, and misses further points near the edges by about 1 meV. The crystal's lattice planes lie up to 8.2 Å apart, so each k-point near a band edge was put on a line of 16 across the zone, at right angles to those planes. As a check, the sums were repeated with lines of half as many, and with a Fourier series that is smoother from one line to the next, each time with other random shifts. That changes the given tables of Seebeck coefficients and conductivities by 4% or less, with a coefficient's size taken as at least 86 μV/K and at most 500.", "The values without an axis are for grains of all orientations side by side. In so low a symmetry the axes are the conductivity's principal ones, which are found anew at each doping and temperature. It can conduct under 5% as well along the third as it does at best, so the coefficient there is of little use.", "The highest power factor is sought among the dopings of 10¹⁷ to 10²¹ per cm³ that give the coefficient the carriers' own sign, and leave the Fermi level within 0.5 eV of the gap. At 300, 600 and 900 K it is still rising at one of those limits."]}, "run_times": {"this_property": ["r²SCAN single point (32 atoms, 36 k-points): 16 s on 4 vCPUs (AMD EPYC).", "r²SCAN single point (32 atoms, 144 k-points): 15 s on 16 vCPUs (AMD EPYC).", "r²SCAN single point with band energies, 2 runs (32 atoms, 36 k-points): 9 s (bands at 24 k-points) and 17 s (bands at 88 k-points) on 16 vCPUs (AMD EPYC).", "r²SCAN+SOC single point with band energies, 5 runs (32 atoms, 36 k-points): from 16 s (bands at 7 k-points) to 63 s (bands at 80 k-points) on 16 vCPUs (AMD EPYC), summing to 3.2 min.", "Gaussian-process model of a hybrid's correction to the bands, 3 runs: 1 to 2 s each on 4 vCPUs (Intel Xeon), summing to 5 s.", "HSE06+SOC single point with band energies, 2 runs (32 atoms, 12 k-points, light settings): 2.3 min (bands at 13 k-points) and 2.7 min (bands at 18 k-points) on 16 vCPUs (AMD EPYC).", "r²SCAN+SOC single point with band energies, 3 runs (32 atoms, 36 k-points): from 2.0 min (bands at 87 k-points) to 2.7 min (bands at 88 k-points) on 16 vCPUs (Intel Xeon), summing to 6.8 min.", "BoltzTraP2, band interpolation and Boltzmann transport, 3 runs (32 atoms, 20 bands): from 41 s (225 irreducible k-points) to 44 s (441 irreducible k-points) on 4 vCPUs (Intel Xeon), summing to 2.1 min.", "BoltzTraP2, band interpolation and search for valleys (32 atoms, 20 bands, 185 irreducible k-points): 3 s on 4 vCPUs (Intel Xeon).", "Together these used 4.3 vCPU-hours."]}}